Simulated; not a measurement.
{"formula": "Y2Ni3", "space_group": "Fdd2", "property": "optical response and colour of a metal", "method": {"name": "r²SCAN", "program": "dft", "known_error": "In our tests on 21 metals, its reflectance near 633 nm missed the measured one by 4 percentage points in the median, but by 19 to 28 in copper, TiN and AuAl₂, and in an earlier test by 38 in VN."}, "notes": ["The spectrum is that of independent particles, without local fields or spin–orbit coupling. The free electrons' damping isn't calculated, but taken as 0.1 eV. The transitions between bands are smeared by 0.1 eV, and their lifetimes, which would smooth peaks and dips, are left out.", "A reflectance is a flat surface's at normal incidence, and the colour is that of its mirror reflection in daylight. They and ε are means over polarisations. The film is free-standing and has that mean ε, and the sunlight is AM1.5G. The sphere is far smaller than the wavelength, and a value for a range is a mean over photon energy.", "The lowest plasmon is taken as the first energy at which ε₁ rises through zero with an ε₂ under 2, or under 5 if that zero is sharp. The strongest peak of energy loss can lie far higher. Over 8 eV ε₁ often grazes zero, so the plasmon can be many eV wide, and another zero could have counted. Its energy hasn't been tested against measurement."], "structure": {"cell": {"a": 8.835, "b": 15.032, "c": 5.227}, "sites": [["Y", "16b", 0.0794, 0.2018, 0], ["Ni", "8a", 0, 0, 0.2442], ["Ni", "16b", 0.0756, 0.1262, 0.4953]], "relaxed_in": "r²SCAN", "starting_structure": "a calculated one from the Alexandria database"}, "values": {"unscreened_plasma_energy_of_free_electrons_eV": 1.98, "least_unscreened_plasma_energy_over_polarisations_eV": 1.74, "polarisation_of_plasmon_and_onset": "along a", "lowest_plasmon_eV": 8.63, "interband_onset_eV": null, "reflectance_percent": {"450 nm": 53, "550 nm": 56, "633 nm": 59, "650 nm": 59}, "permittivity_at_633_nm": {"ε1": -4.0, "ε2": 22}, "interband_ε2": {"0.5 eV": 82, "0.75 eV": 54, "1 eV": 41, "1.25 eV": 32, "1.5 eV": 27, "2 eV": 21, "3 eV": 14, "5 eV": 5.7}, "plasmonic_quality_−ε1/ε2_at_633_nm": 0.18, "colour_CIELAB": {"L*": 80, "a*": 1, "b*": 3, "C*": 4}, "sunlight_absorbed_by_an_opaque_piece_percent": 40, "daylight_through_a_10_nm_film_percent": 23, "width_of_hyperbolic_range_eV": 0.0, "absorption_of_a_small_sphere_in_water_um2_per_um3": {"400 to 700 nm": 16, "700 to 1350 nm": 4.8}, "mean_interband_ε2_from_800_to_2500_nm": 44}, "ground_state": {"method": "r²SCAN", "program": "dft", "energy_above_hull_meV_per_atom": 32, "magnetic_order": "none"}, "notes_on_the_results": {"notes": ["The free electrons' plasma energy is 1.98 eV (2.2 along a, 2.0 along b and 1.7 along c). The plasmon is given for light polarised along a, where the crystal conducts best. That polarisation's ε₁ first rises through zero at 0.10 eV, but with an ε₂ of 426 that is too damped to count as a plasmon. The lowest zero that is sharp, or has little loss, is the plasmon at 8.63 eV.", "For light polarised along a, the ε₂ of the transitions between bands is already over 1 at 0.3 eV, the lowest energy that is looked at, so no onset is given. A clear window, in which it stays under 1 just above the plasmon, is looked for only where the plasmon lies under 5 eV.", "At 633 nm, by axis, ε is −4.5 + 23i along a, −7.9 + 22i along b and 0.59 + 23i along c. Depending on the polarisation, it reflects 60% along a, 63% along b and 55% along c, a contrast of 8 points.", "The absorption of a small sphere of it in water has no strong, clear peak between 0.5 and 5 eV, but rises to 92 μm² per μm³ by 5 eV. The sphere's plasmon needs ε₁ near −3.5 and a small ε₂.", "From 0.77 eV to 2.01 eV, ε₁ is negative for one polarisation and positive for another, and that is the widest of several such stretches. But to count as hyperbolic it has to be larger in size than ε₂ in both, and no such range is 0.05 eV wide. Within that stretch it comes nearest at 1.56 eV, where ε is −0.37 + 29i along a, −6.9 + 26i along b and 4.8 + 24i along c.", "The remaining notes are on the crystal's structure and ground state.", "Another structure of this formula, one built by analogy with a form of La₂Ni₃, in space group Cmce, lies 19 meV per atom below the crystal."]}, "run_times": {"this_property": ["r²SCAN single point with independent-particle optics (10 atoms, 375 k-points, 179 bands, k·p interpolation between the k-points): 6.0 min on 4 vCPUs (Intel Xeon)."]}}